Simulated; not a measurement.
{"formula": "TiSn(PO4)2", "space_group": "P2_1/m", "property": "spin–orbit splittings at the band edges", "method": {"name": "r²SCAN with spin–orbit coupling", "program": "dft", "known_error": "In our tests on 11 semiconductors with no atom heavier than tellurium, r²SCAN's split-off energies were typically 5% under the measured ones (in Carrier and Wei, arXiv:cond-mat/0403409), while its gaps are usually too narrow, and its spin splittings have had only one test against measurement (Sakano et al., arXiv:1205.3005)."}, "notes": ["The bands, and so the gap, were made self-consistent with spin–orbit coupling, with no atom moved.", "The crystal has an inversion, which with time reversal keeps every level twofold, so no band's spins are split.", "Coordinates of k are in the reciprocal axes of the conventional cell.", "The remaining notes are on the crystal's structure and ground state.", "The gap in r²SCAN+rVV10 is typically 20 to 30% too narrow, by our tests."], "caution": "The crystal's structure or ground state is in some doubt; see the notes after the results.", "values": {"r²SCAN_gap_without_the_coupling_eV": 2.17, "r²SCAN_gap_with_the_coupling_eV": 2.17, "valence_top_at": "near k = (0.5, 0.46, 0)", "conduction_bottom_at": "zone-boundary point k = (0.5, 0, −0.5)", "valence_spin_splitting_meV": 0, "valence_spin_splitting_coefficient_α_eV_Å": 0, "conduction_spin_splitting_meV": 0, "conduction_spin_splitting_coefficient_α_eV_Å": 0}, "structure": {"cell": {"a": 4.938, "b": 6.234, "c": 10.35, "beta": 99.55}, "sites": [["Ti", "2e", 0.1577, 0.25, 0.2037], ["Sn", "2e", 0.2803, 0.25, 0.6764], ["P", "2e", 0.7972, 0.25, 0.38], ["P", "2e", 0.8794, 0.25, 0.8985], ["O", "2e", 0.1673, 0.25, 0.8654], ["O", "2e", 0.4865, 0.25, 0.331], ["O", "2e", 0.8607, 0.25, 0.5253], ["O", "2e", 0.901, 0.25, 0.05], ["O", "4f", 0.0642, 0.5674, 0.6899], ["O", "4f", 0.281, 0.5451, 0.1549]], "relaxed_in": "r²SCAN+rVV10", "starting_structure": "a calculated one from the Materials Project"}, "ground_state": {"method": "r²SCAN+rVV10", "program": "dft", "energy_above_hull_meV_per_atom": 68, "magnetic_order": "none"}, "notes_on_the_results": {"notes": ["Without the coupling, neither edge is a threefold level that lies clear of the other bands, so no split-off energy is given.", "The remaining notes are on the crystal's structure and ground state.", "The crystal's relaxation moved far from the starting structure.", "The crystal's strongest bonds, judged by their lengths, formed layers before its relaxation, and now form a three-dimensional network."]}, "run_times": {"this_property": ["r²SCAN single point (24 atoms, 30 k-points): 11 s on 4 vCPUs (AMD EPYC).", "r²SCAN single point (24 atoms, 120 k-points): 10 s on 16 vCPUs (AMD EPYC).", "r²SCAN single point with band energies, 4 runs (24 atoms, 30 k-points): from 6 s (bands at 22 k-points) to 13 s (bands at 100 k-points) on 16 vCPUs (AMD EPYC), summing to 37 s.", "r²SCAN+SOC single point with band energies (24 atoms, 30 k-points, with a search for the band edges over many further k-points): 33 s on 16 vCPUs (AMD EPYC).", "Together these used 22 vCPU-minutes."]}}